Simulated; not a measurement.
{"formula": "Mn3Ir", "space_group": "P4/mmm", "property": "optical response and colour of a metal", "method": {"name": "r²SCAN", "program": "dft", "known_error": "In our tests on 21 metals, its reflectance near 633 nm missed the measured one by 4 percentage points in the median, but by 19 to 28 in copper, TiN and AuAl₂, and in an earlier test by 38 in VN."}, "notes": ["The spectrum is that of independent particles, without local fields or spin–orbit coupling. The free electrons' damping isn't calculated, but taken as 0.1 eV. The transitions between bands are smeared by 0.1 eV, and their lifetimes, which would smooth peaks and dips, are left out.", "A reflectance is a flat surface's at normal incidence, and the colour is that of its mirror reflection in daylight. They and ε are means over polarisations. The film is free-standing and has that mean ε, and the sunlight is AM1.5G. The sphere is far smaller than the wavelength, and a value for a range is a mean over photon energy.", "These are the figures of the magnetic order that is given, and can change much with that order. The plasma energy and colour can be far off if the moments are false.", "The lowest plasmon is taken as the first energy at which ε₁ rises through zero with an ε₂ under 2, or under 5 if that zero is sharp. The strongest peak of energy loss can lie far higher. Over 8 eV ε₁ often grazes zero, so the plasmon can be many eV wide, and another zero could have counted. Its energy hasn't been tested against measurement.", "The remaining notes are on the crystal's structure and ground state.", "r²SCAN can give a metal moments that are too large, or that the real one lacks, and can choose the wrong order.", "r²SCAN's large moments on Mn made several metals' volumes over 5% too large in our tests."], "caution": "The crystal's structure or ground state is in some doubt; see the notes after the results.", "values": {"unscreened_plasma_energy_of_free_electrons_eV": 4.31, "least_unscreened_plasma_energy_over_polarisations_eV": 3.5, "polarisation_of_plasmon_and_onset": "along c", "lowest_plasmon_eV": 21.22, "interband_onset_eV": null, "reflectance_percent": {"450 nm": 60, "550 nm": 61, "633 nm": 59, "650 nm": 60}, "permittivity_at_633_nm": {"ε1": 4.3, "ε2": 33}, "interband_ε2": {"0.5 eV": 22, "0.75 eV": 24, "1 eV": 19, "1.25 eV": 26, "1.5 eV": 40, "2 eV": 33, "3 eV": 17, "5 eV": 9.5}, "colour_CIELAB": {"L*": 82, "a*": 0, "b*": 1, "C*": 1}, "sunlight_absorbed_by_an_opaque_piece_percent": 41, "daylight_through_a_10_nm_film_percent": 14, "width_of_hyperbolic_range_eV": 0.0, "absorption_of_a_small_sphere_in_water_um2_per_um3": {"400 to 700 nm": 11, "700 to 1350 nm": 3.3}, "mean_interband_ε2_from_800_to_2500_nm": 26}, "structure": {"cell": {"a": 3.859, "c": 3.732}, "sites": [["Mn", "1a", 0, 0, 0], ["Mn", "2e", 0, 0.5, 0.5], ["Ir", "1c", 0.5, 0.5, 0]], "relaxed_in": "r²SCAN", "starting_structure": "a calculated one from the Alexandria database"}, "ground_state": {"method": "r²SCAN", "program": "dft", "energy_above_hull_meV_per_atom": 0, "magnetic_order": "ferrimagnetic"}, "notes_on_the_results": {"notes": ["The free electrons' plasma energy is 4.31 eV (3.5 across c and 5.6 along c). The plasmon is given for light polarised along c, where the crystal conducts best. That polarisation's ε₁ first rises through zero at 1.04 eV, but with an ε₂ of 19 that is too damped to count as a plasmon. The lowest zero that is sharp, or has little loss, is the plasmon at 21.22 eV.", "Up to 8 eV, the mean ε₂ of the transitions between bands has a local peak of 40 at 1.6 eV. For light polarised along c, the ε₂ of the transitions between bands is already over 1 at 0.3 eV, the lowest energy that is looked at, so no onset is given. A clear window, in which it stays under 1 just above the plasmon, is looked for only where the plasmon lies under 5 eV.", "At 633 nm, depending on the polarisation, it reflects 60% across c and 58% along c, a contrast of 3 points by the unrounded values.", "The absorption of a small sphere of it in water has no strong, clear peak between 0.5 and 5 eV, but rises to 55 μm² per μm³ by 5 eV. The sphere's plasmon needs ε₁ near −3.5 and a small ε₂.", "From 3.25 eV to 3.89 eV, ε₁ is negative for one polarisation and positive for another, and that is the widest of several such stretches. But to count as hyperbolic it has to be larger in size than ε₂ in both, and no such range is 0.05 eV wide. Within that stretch it comes nearest at 3.76 eV, where ε is −3.7 + 14i across c and 0.96 + 14i along c.", "The remaining notes are on the crystal's structure and ground state.", "The crystal's relaxation moved far from the starting structure.", "The crystal's relaxation began in space group Cmmm with 4 atoms in the primitive cell, and ended within 0.03 Å of the higher symmetry of space group P4/mmm.", "A non-collinear magnetic order, of which none was calculated, is likely to be lower."]}, "run_times": {"this_property": ["r²SCAN single point with independent-particle optics (4 atoms, 3,718 k-points, 38 empty bands, spin-polarised): 27 min on 4 vCPUs (AMD EPYC)."]}}